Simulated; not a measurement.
{"formula": "LaNiPtAl5", "space_group": "Imm2", "property": "plasma frequency and Fermi velocity", "method": {"name": "r²SCAN", "program": "The DFT code and BoltzTraP2 26.3.1", "known_error": "In our tests on 28 metals, its plasma frequencies missed the measured ones by 13% in the median and were mostly too high, most of all in the magnets Fe and FeSn, at 1.7 and 2.6 times the measured."}, "notes": ["BoltzTraP2 interpolated the bands from 244 irreducible k-points. The sums over the Fermi surface are at 300 K, without spin–orbit coupling. The plasma frequency is Drude's, unscreened. All electrons are taken to have one mean free path λ, which isn't calculated. Correlations that make electrons heavier are left out."], "structure": {"cell": {"a": 4.076, "b": 7.147, "c": 9.819}, "sites": [["La", "2a", 0, 0, 0], ["Ni", "2b", 0, 0.5, 0.2434], ["Pt", "2b", 0, 0.5, 0.7692], ["Al", "2b", 0, 0.5, 0.0134], ["Al", "4d", 0, 0.1833, 0.6634], ["Al", "4d", 0, 0.1952, 0.3473]], "relaxed_in": "r²SCAN", "starting_structure": "a calculated one from the Open Quantum Materials Database"}, "values": {"plasma_frequency_eV": 4.82, "rms_fermi_velocity_1e5_m_per_s": 7.46, "resistivity_times_mean_free_path_1e-16_ohm_m2": 16.5, "lowest_plasma_frequency_eV": 4.34, "highest_plasma_frequency_eV": 5.15, "resistivity_times_mean_free_path_along_best_axis_1e-16_ohm_m2": 14.0, "resistivity_times_mean_free_path_along_worst_axis_1e-16_ohm_m2": 20.1}, "ground_state": {"method": "r²SCAN", "program": "dft", "energy_above_hull_meV_per_atom": 11, "magnetic_order": "none"}, "notes_on_the_results": {"notes": ["The plasma frequency is 5.15 eV along a, 4.93 along c and 4.34 along b, with a root mean square of 4.82. On their own k-mesh, these sums have 0.29 states per eV and atom at the Fermi level.", "The resistivity times λ is 14.0 × 10⁻¹⁶ Ω m² along a, 16.6 along c and 20.1 along b, with a harmonic mean of 16.5."]}, "run_times": {"this_property": ["r²SCAN single point with band energies (8 atoms, 320 k-points, bands at 98 k-points): 20 s on 4 vCPUs (AMD EPYC).", "r²SCAN single point with band energies, 2 runs (8 atoms, 320 k-points): 12 s (bands at 244 k-points) and 13 s (bands at 320 k-points) on 16 vCPUs (AMD EPYC).", "BoltzTraP2, band interpolation and Boltzmann transport, 2 runs (8 atoms, 5 bands): 6 s (98 irreducible k-points) and 6 s (244 irreducible k-points) on 4 vCPUs (AMD EPYC).", "Together these used 8.8 vCPU-minutes."]}}